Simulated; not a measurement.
{"formula": "BaCuB2O5", "space_group": "C2", "property": "the electronic and static permittivities, Born charges and optical vibrations at Γ", "method": {"name": "the dielectric response, starting from the crystal as relaxed in HSEsol", "program": "our DFT code", "run_in": "HSEsol", "as_run": ["Our DFT code calculated the response to a field and the vibrations at Γ by perturbation theory in HSEsol, for the relaxed crystal, in its magnetic order. The force constants come from a coarser k-mesh than usual, on which soft polar vibrations come out too soft."], "by_quantity": ["birefringence: HSEsol, of the electrons alone, at long wavelengths; in size", "refractive index: HSEsol, of the electrons alone, at long wavelengths"], "in_general": "Perturbation theory gives the electronic permittivity and, except in most magnets, the Born charges. Where it can't take the ground state's functional, another stands in. Harmonic vibrations give the ions' part. Against measurements, r²SCAN's electronic permittivity was typically 5% off (HSE06's 2%), at worst 31% high or 66% low, and the top frequency 3%. Across 120 crystals, r²SCAN's static permittivity was typically 4% off below 20, and 21% above. Our DFT code gives the electrons' response and force constants. A repeat uses VASP. Our own scripts take slopes where runs give only forces or Berry phases, impose symmetry and sum rules, find the modes, and apply Gonze and Lee's formulas."}, "caution": "Some of these results are doubtful; see the notes after them.", "values": {"electronic_permittivity": 2.99, "static_permittivity": 7.7, "refractive_index": 1.728, "birefringence": 0.18, "lowest_optical_vibration_at_Γ_in_cm⁻¹": 95, "highest_vibration_at_Γ_without_the_longitudinal_shift_in_cm⁻¹": 1397, "highest_vibration_at_Γ_with_the_longitudinal_shift_in_cm⁻¹": 1511}, "structure": {"cell": {"a": 6.416, "b": 9.083, "c": 3.986, "beta": 96.21}, "sites": [["Ba", "2a", 0, 0, 0], ["Cu", "2b", 0, 0.5893, 0.5], ["B", "4c", 0.18, 0.304, 0.4045], ["O", "2b", 0, 0.2339, 0.5], ["O", "4c", 0.1863, 0.7234, 0.7571], ["O", "4c", 0.2163, 0.4485, 0.4705]], "relaxed_in": "HSEsol", "starting_structure": "a measured one from the Crystallography Open Database"}, "notes_on_the_results": {"notes": ["Our DFT code calculated the response to a field and the vibrations at Γ by perturbation theory in HSEsol, for the relaxed crystal, in its magnetic order. The force constants come from a coarser k-mesh than usual, on which soft polar vibrations come out too soft.", "Electronic permittivity ε∞, with the ions held: 3.24 along b, and from 2.63 to 3.09 in the plane of a and c, with a mean of 2.99. Well below the gap and above the vibrations, the mean gives a refractive index of 1.728, and the birefringence is 0.180.", "Born charges in e, as means over directions: Ba +2.67, Cu +1.90 (principal values +0.98, +2.32 and +2.40), B +2.12 (principal values +0.54, +2.69 and +3.12), O1 −1.70 (principal values −2.77, −1.57 and −0.77), O2 −1.79 (principal values −2.66, −1.46 and −1.24), O3 −1.77 (principal values −2.54, −1.61 and −1.15).", "Static permittivity, with the ions free and the cell held: 9.21 along b, and from 6.39 to 7.58 in the plane of a and c, with a mean of 7.73. Of the 4.74 that the ions add to the mean, 1.22 comes from the vibration at 95 cm⁻¹ (kinetic energy 53% Ba, 23% Cu and 19% O), 0.62 from that at 133 cm⁻¹ (36% Ba, 32% O and 26% Cu) and 0.50 from that at 105 cm⁻¹ (46% Ba and 44% Cu). The polar vibrations' mean frequency, weighted by what each adds and taken over inverse squares, is 135 cm⁻¹.", "Optical vibrations at Γ, without the longitudinal shift, run from 95 to 1397 cm⁻¹, and number 24. The lowest one's kinetic energy is 53% Ba, 23% Cu and 19% O, and the highest one's 75% B and 25% O. With the field that a long polar wave brings, the highest frequency in any direction is 1511 cm⁻¹."]}, "run_times": {"this_calculation": ["Our DFT code, HSEsol DFPT Γ-point phonons with their ground state (9 atoms, 36 k-points, spin-polarised): 20 min on 16 vCPUs (AMD EPYC).", "Our DFT code, HSEsol single point (9 atoms, 45 k-points, spin-polarised): 52 s on 16 vCPUs (AMD EPYC).", "Our DFT code, HSEsol DFPT permittivity and Born charges with their ground state (9 atoms, 45 k-points, 128-point k-mesh for the field's response in a reduced basis, 224-point k-mesh for the sum of the electric susceptibility, 3×3×3 k-mesh for the exact exchange in that response, spin-polarised): 85 min on 32 vCPUs (AMD EPYC).", "Together these used 51 vCPU-hours."]}}